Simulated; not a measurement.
{"formula": "Ca19Ag8N7", "space_group": "Fm-3m", "property": "shifts of the vibrations at Γ with pressure", "method": {"name": "harmonic modes at Γ, from force constants by perturbation theory in r²SCAN, in cells with 2% less and more volume, with the shape and atoms relaxed", "program": "The DFT code, with our own scripts for the modes and their slopes", "known_error": "In our only test on a metal, Sb, the slope was nearly twice the measured one, while in 14 insulators without moments, half of 62 measured slopes, all under 10 cm⁻¹ per GPa, were met within 0.4."}, "notes": ["A Grüneisen parameter is −d ln ν/d ln V, and a slope is that times the frequency over the bulk modulus, both at zero pressure and 0 K.", "A line whose frequency is imaginary or zero is given no shift.", "Under 50 cm⁻¹ neither a Grüneisen parameter nor a slope counts as a value, since a small error in the forces can change them much.", "In our tests, two codes' Grüneisen parameters differed by up to 0.15 for lines above 170 cm⁻¹, and mostly by up to 0.4 for those from 90 to 150, and none under 90 was compared. For a line near 90 cm⁻¹ that pressure softens fast, they were −5.9 and −4.4.", "In our tests on 20 non-magnetic metals in r²SCAN, 1.5 times the k-points along each axis changed the highest line's Grüneisen parameter by 3% or less in 18, and by 10 and 14% in the other two.", "A negative frequency is an imaginary one.", "The k-points can move a metal's low modes far: in our tests a denser mesh raised one by half in one metal, and made a large imaginary one real in another."], "caution": "Some of these results are doubtful; see the notes after them.", "values": {"highest_mode_slope_cm-1_per_GPa": 12.9, "highest_mode_gruneisen_parameter": 1.18, "least_gruneisen_parameter_of_modes_from_50_cm-1": 0.1, "modes": [{"frequency_cm-1": -35, "symmetry": "T1g", "allowed_in": "neither Raman nor infrared", "gruneisen_parameter": null, "slope_cm-1_per_GPa": null, "kinetic_energy_and_motion": "Ca 95%"}, {"frequency_cm-1": 48, "symmetry": "T2g", "allowed_in": "Raman", "gruneisen_parameter": null, "slope_cm-1_per_GPa": null, "kinetic_energy_and_motion": "Ag 99%"}, {"frequency_cm-1": 55, "symmetry": "T1g", "allowed_in": "neither Raman nor infrared", "gruneisen_parameter": 2.8, "slope_cm-1_per_GPa": 3.2, "kinetic_energy_and_motion": "Ag 95%"}, {"frequency_cm-1": 57, "symmetry": "T2u", "allowed_in": "neither Raman nor infrared", "gruneisen_parameter": 2.8, "slope_cm-1_per_GPa": 3.3, "kinetic_energy_and_motion": "Ag 98%"}, {"frequency_cm-1": 58, "symmetry": "T1u", "allowed_in": "infrared", "gruneisen_parameter": 2.7, "slope_cm-1_per_GPa": 3.3, "kinetic_energy_and_motion": "Ag 70%, Ca 28%"}, {"frequency_cm-1": 58, "symmetry": "Eu", "allowed_in": "neither Raman nor infrared", "gruneisen_parameter": 1.7, "slope_cm-1_per_GPa": 2.1, "kinetic_energy_and_motion": "Ag 92%"}, {"frequency_cm-1": 70, "symmetry": "Eg", "allowed_in": "Raman", "gruneisen_parameter": 2.5, "slope_cm-1_per_GPa": 3.7, "kinetic_energy_and_motion": "Ag 100%"}, {"frequency_cm-1": 74, "symmetry": "T2g", "allowed_in": "Raman", "gruneisen_parameter": 2.0, "slope_cm-1_per_GPa": 3.1, "kinetic_energy_and_motion": "Ag 100%"}, {"frequency_cm-1": 79, "symmetry": "T1u", "allowed_in": "infrared", "gruneisen_parameter": 2.2, "slope_cm-1_per_GPa": 3.6, "kinetic_energy_and_motion": "Ag 77%, Ca 21%"}, {"frequency_cm-1": 90, "symmetry": "T1g", "allowed_in": "neither Raman nor infrared", "gruneisen_parameter": 0.4, "slope_cm-1_per_GPa": 0.7, "kinetic_energy_and_motion": "Ca 97%"}, {"frequency_cm-1": 98, "symmetry": "A2u", "allowed_in": "neither Raman nor infrared", "gruneisen_parameter": 1.7, "slope_cm-1_per_GPa": 3.6, "kinetic_energy_and_motion": "Ag 100%"}, {"frequency_cm-1": 100, "symmetry": "T2u", "allowed_in": "neither Raman nor infrared", "gruneisen_parameter": 0.1, "slope_cm-1_per_GPa": 0.1, "kinetic_energy_and_motion": "Ca 97%"}, {"frequency_cm-1": 102, "symmetry": "A1g", "allowed_in": "Raman", "gruneisen_parameter": 1.5, "slope_cm-1_per_GPa": 3.2, "kinetic_energy_and_motion": "Ag 100%"}, {"frequency_cm-1": 113, "symmetry": "T1u", "allowed_in": "infrared", "gruneisen_parameter": 1.1, "slope_cm-1_per_GPa": 2.5, "kinetic_energy_and_motion": "Ca 95%"}, {"frequency_cm-1": 118, "symmetry": "Eu", "allowed_in": "neither Raman nor infrared", "gruneisen_parameter": 1.3, "slope_cm-1_per_GPa": 3.3, "kinetic_energy_and_motion": "Ca 92%"}, {"frequency_cm-1": 145, "symmetry": "T2u", "allowed_in": "neither Raman nor infrared", "gruneisen_parameter": 0.6, "slope_cm-1_per_GPa": 1.7, "kinetic_energy_and_motion": "Ca 93%"}, {"frequency_cm-1": 156, "symmetry": "T2g", "allowed_in": "Raman", "gruneisen_parameter": 0.6, "slope_cm-1_per_GPa": 2.0, "kinetic_energy_and_motion": "Ca 95%"}, {"frequency_cm-1": 164, "symmetry": "A2g", "allowed_in": "neither Raman nor infrared", "gruneisen_parameter": 1.3, "slope_cm-1_per_GPa": 4.6, "kinetic_energy_and_motion": "Ca 100%"}, {"frequency_cm-1": 167, "symmetry": "Eg", "allowed_in": "Raman", "gruneisen_parameter": 1.9, "slope_cm-1_per_GPa": 6.5, "kinetic_energy_and_motion": "Ca 95%"}, {"frequency_cm-1": 167, "symmetry": "T2g", "allowed_in": "Raman", "gruneisen_parameter": 0.6, "slope_cm-1_per_GPa": 2.2, "kinetic_energy_and_motion": "Ca 99%"}, {"frequency_cm-1": 171, "symmetry": "T1u", "allowed_in": "infrared", "gruneisen_parameter": 0.86, "slope_cm-1_per_GPa": 3.1, "kinetic_energy_and_motion": "Ca 99%"}, {"frequency_cm-1": 186, "symmetry": "T2u", "allowed_in": "neither Raman nor infrared", "gruneisen_parameter": 1.08, "slope_cm-1_per_GPa": 4.2, "kinetic_energy_and_motion": "Ca 99%"}, {"frequency_cm-1": 202, "symmetry": "T1g", "allowed_in": "neither Raman nor infrared", "gruneisen_parameter": 0.39, "slope_cm-1_per_GPa": 1.7, "kinetic_energy_and_motion": "Ca 94%"}, {"frequency_cm-1": 207, "symmetry": "A2u", "allowed_in": "neither Raman nor infrared", "gruneisen_parameter": 0.81, "slope_cm-1_per_GPa": 3.5, "kinetic_energy_and_motion": "Ca 100%"}, {"frequency_cm-1": 213, "symmetry": "T1u", "allowed_in": "infrared", "gruneisen_parameter": 1.02, "slope_cm-1_per_GPa": 4.5, "kinetic_energy_and_motion": "Ca 97%"}, {"frequency_cm-1": 217, "symmetry": "Eg", "allowed_in": "Raman", "gruneisen_parameter": 1.29, "slope_cm-1_per_GPa": 5.8, "kinetic_energy_and_motion": "Ca 99%"}, {"frequency_cm-1": 224, "symmetry": "T2g", "allowed_in": "Raman", "gruneisen_parameter": 0.76, "slope_cm-1_per_GPa": 3.5, "kinetic_energy_and_motion": "Ca 98%"}, {"frequency_cm-1": 255, "symmetry": "T1u", "allowed_in": "infrared", "gruneisen_parameter": 0.65, "slope_cm-1_per_GPa": 3.5, "kinetic_energy_and_motion": "Ca 90%"}, {"frequency_cm-1": 262, "symmetry": "A1g", "allowed_in": "Raman", "gruneisen_parameter": 1.13, "slope_cm-1_per_GPa": 6.2, "kinetic_energy_and_motion": "Ca 95%"}, {"frequency_cm-1": 274, "symmetry": "Eg", "allowed_in": "Raman", "gruneisen_parameter": 1.15, "slope_cm-1_per_GPa": 6.6, "kinetic_energy_and_motion": "Ca 98%"}, {"frequency_cm-1": 281, "symmetry": "T1u", "allowed_in": "infrared", "gruneisen_parameter": 1.09, "slope_cm-1_per_GPa": 6.4, "kinetic_energy_and_motion": "Ca 94%; stretches Ca–N"}, {"frequency_cm-1": 304, "symmetry": "T1g", "allowed_in": "neither Raman nor infrared", "gruneisen_parameter": 1.11, "slope_cm-1_per_GPa": 7.1, "kinetic_energy_and_motion": "N 90%; stretches Ca–N"}, {"frequency_cm-1": 314, "symmetry": "A1g", "allowed_in": "Raman", "gruneisen_parameter": 1.28, "slope_cm-1_per_GPa": 8.4, "kinetic_energy_and_motion": "Ca 95%"}, {"frequency_cm-1": 355, "symmetry": "T2u", "allowed_in": "neither Raman nor infrared", "gruneisen_parameter": 0.92, "slope_cm-1_per_GPa": 6.9, "kinetic_energy_and_motion": "N 91%; stretches Ca–N"}, {"frequency_cm-1": 357, "symmetry": "T1u", "allowed_in": "infrared", "gruneisen_parameter": 1.71, "slope_cm-1_per_GPa": 12.8, "kinetic_energy_and_motion": "N 83%, Ca 17%; stretches Ca–N"}, {"frequency_cm-1": 392, "symmetry": "T1u", "allowed_in": "infrared", "gruneisen_parameter": 1.45, "slope_cm-1_per_GPa": 11.9, "kinetic_energy_and_motion": "N 90%; stretches Ca–N"}, {"frequency_cm-1": 402, "symmetry": "Eg", "allowed_in": "Raman", "gruneisen_parameter": 1.71, "slope_cm-1_per_GPa": 14.4, "kinetic_energy_and_motion": "N 92%; stretches Ca–N"}, {"frequency_cm-1": 413, "symmetry": "T2g", "allowed_in": "Raman", "gruneisen_parameter": 0.87, "slope_cm-1_per_GPa": 7.5, "kinetic_energy_and_motion": "N 93%; stretches Ca–N"}, {"frequency_cm-1": 439, "symmetry": "T1u", "allowed_in": "infrared", "gruneisen_parameter": 1.23, "slope_cm-1_per_GPa": 11.3, "kinetic_energy_and_motion": "N 95%; stretches Ca–N"}, {"frequency_cm-1": 521, "symmetry": "A1g", "allowed_in": "Raman", "gruneisen_parameter": 1.18, "slope_cm-1_per_GPa": 12.9, "kinetic_energy_and_motion": "N 90%; stretches Ca–N"}], "bulk_modulus_GPa": 48}, "structure": {"cell": {"a": 14.475}, "sites": [["Ca", "4a", 0, 0, 0], ["Ca", "24e", 0.3349, 0, 0], ["Ca", "48h", 0, 0.1648, 0.1648], ["Ag", "32f", 0.3223, 0.3223, 0.3223], ["N", "4b", 0.5, 0.5, 0.5], ["N", "24e", 0.174, 0, 0]], "relaxed_in": "r²SCAN", "starting_structure": "a measured one from the Crystallography Open Database"}, "ground_state": {"method": "r²SCAN", "program": "dft", "energy_above_hull_meV_per_atom": 54, "magnetic_order": "none"}, "notes_on_the_results": {"notes": ["If it's really a metal, free electrons largely hide the infrared lines.", "The lowest frequency is too near zero to tell whether the crystal would distort, since for such a vibration a real one under 44 cm⁻¹ can't be told from an imaginary one.", "Its harmonic spectrum, by frozen waves, has a mode of 35i cm⁻¹ at Γ, so the crystal may distort at 0 K, and all of this is for the undistorted structure.", "The remaining notes are on the crystal's structure and ground state.", "Its volume ends 5% smaller than in the measured structure from which it began, which is beyond the usual error."]}, "run_times": {"this_property": ["r²SCAN relaxation in a fixed cell, 3 runs (34 atoms, 5×5×5 k-mesh): from 27 s (2 steps) to 38 s (4 steps) on 16 vCPUs, summing to 96 s.", "r²SCAN DFPT Γ-point phonons with their ground state, 3 runs (34 atoms, 5×5×5 k-mesh): 1.7 to 2.2 h each on 16 vCPUs (AMD EPYC), summing to 5.9 h.", "Together these used 96 vCPU-hours."]}}